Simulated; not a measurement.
{"formula": "Y6CoSb2", "space_group": "P-62m", "property": "orbital make-up of the electronic states", "method": {"name": "r²SCAN+rVV10, with Löwdin's projections of the states", "program": "our DFT code", "known_error": "In our tests on 61 crystals, our DFT code and VASP agreed within 0.05 eV on a centre and 1 point on a share nine times in ten, but another choice of orbitals often changes a share by 10 to 60% of itself, and typically moves a centre by 0.1 eV, or by 0.3 for an early metal's d and 0.7 for a metal's p."}, "notes": ["Our DFT code projects the states on free atoms' orbitals, made orthogonal by Löwdin's method, and our own script averages over energy, so counts and shares are approximate.", "A shell's centre is the mean energy of the middle 80% of its filled states, over all its element's atoms, and its marks are the means around their 10% and 90% points. Its count includes its share of the bonds, so a formally empty shell has one too.", "Energies are from the Fermi level, and states are counted down to −12 eV, or −17 for Y 4d, Sb 5s and Sb 5p. A shell may have gaps between its marks, so its centre is a mean and needn't be a level. Weight in a distant band can pull a mark far out, and the centre too.", "Densities of states are of both spins, and are converged to about 5%, except beside narrow peaks and in dips. Those at the Fermi level are averaged over about 0.1 eV, so beside a steep edge they take in its tail.", "The rest of the states lies in shells that aren't named, such as most elements' outer s, or in no orbital, as between the atoms. Most metals' empty p shells aren't projected on, so their neighbours' counts and shares take in part of that weight.", "The d shell of Y is wide enough to take in part of the neighbours' states, so its weight in the filled states and at the Fermi level can be too high.", "These states are calculated without spin–orbit coupling, which would split Sb 5p.", "The remaining notes are on the crystal's structure and ground state.", "r²SCAN puts the magnetic metals Cr, Fe and Co too low in energy beside many of their compounds, so one that has been made can seem unstable, most of all where that element is among its competing phases.", "r²SCAN+rVV10 can give a metal moments that are too large, or that the real one lacks, and can choose the wrong order."], "structure": {"cell": {"a": 8.227, "c": 4.12}, "sites": [["Y", "3f", 0.4017, 0, 0], ["Y", "3g", 0.7612, 0, 0.5], ["Co", "1a", 0, 0, 0], ["Sb", "2d", "1/3", "2/3", 0.5]], "relaxed_in": "r²SCAN+rVV10", "starting_structure": "a calculated one from the Open Quantum Materials Database"}, "values": {"filled_shells": {"Y 4d": {"electrons_per_atom": 2.1, "centre_eV": -1.67, "lower_mark_eV": -4.6, "upper_mark_eV": -0.3}, "Co 3d": {"electrons_per_atom": 7.9, "centre_eV": -1.76, "lower_mark_eV": -2.4, "upper_mark_eV": -0.8}, "Sb 5s": {"electrons_per_atom": 1.5, "centre_eV": -9.84, "lower_mark_eV": -10.2, "upper_mark_eV": -8.6}, "Sb 5p": {"electrons_per_atom": 3.8, "centre_eV": -3.11, "lower_mark_eV": -4.3, "upper_mark_eV": -1.4}}, "states_at_the_fermi_level_per_eV_per_atom": 0.54, "mean_states_per_eV_per_atom_in_ranges_from_the_fermi_level": {"−1.5 to 0 eV": 1.0, "−0.3 to 0 eV": 0.58, "0 to 0.3 eV": 0.65, "0 to 1.5 eV": 0.86}, "shares_at_the_fermi_level_percent": {"Y 4d": 78, "Co 3d": 6, "Sb 5p": 3, "the rest": 13}, "states_at_the_fermi_level_per_eV_per_atom_of_its_element": {"Y 4d": 0.63, "Co 3d": 0.32, "Sb 5s": 0.009, "Sb 5p": 0.061}}, "ground_state": {"method": "r²SCAN+rVV10", "program": "our DFT code", "energy_above_hull_meV_per_atom": 19, "magnetic_order": "ferromagnetic"}, "notes_on_the_results": {"notes": ["Within 1.5 eV of the Fermi level the density of states, per eV and atom and averaged over about 0.1 eV, is highest (1.68) at −1.25 eV. It stays above half of that from −1.43 to −0.83 eV. Within 1.5 eV of the Fermi level it is lowest (0.51) at −0.10 eV."]}, "run_times": {"this_property": ["Our DFT code, r²SCAN+rVV10 single point with density of states (9 atoms, 225 k-points, 1,296-point k-mesh for the density of states, spin-polarised): 76 s on 16 vCPUs (AMD EPYC)."]}}